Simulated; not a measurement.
{"formula": "Ti3Sn", "space_group": "I4/mmm", "property": "magnetic ground state among collinear orders", "method": {"name": "r²SCAN", "program": "dft", "known_error": "On metals with no moment on V to Ni or in an f shell in our tests, it told rightly whether a magnet has a net moment or is an antiferromagnet in 4 of 7, gave moments to 7 of 18 that have no magnetic order, and made weak magnets' moments several times too large. Its competing phases and elements may have used any of our builds. Put on one zero, their energies agreed within 0.13 meV per atom in nine of ten, but about one magnetic run in fifty ended in another state."}, "notes": ["The moments are spins alone, and a site's is that within a sphere whose radius is about 0.4 of its atom's shortest bond.", "A label such as Ti1 counts that element's sites, in the structure's order.", "The values with spin–orbit coupling rest on a further run, with no atom moved and the spins started along c. All the others leave it out.", "r²SCAN can give a metal moments that are too large, or that the real one lacks, and can choose the wrong order."], "caution": "Some of these results are doubtful; see the notes after them.", "structure": {"cell": {"a": 4.055, "c": 8.842}, "sites": [["Ti", "2a", 0, 0, 0], ["Ti", "4d", 0, 0.5, 0.25], ["Sn", "2b", 0, 0, 0.5]], "relaxed_in": "r²SCAN", "starting_structure": "a calculated one from the Open Quantum Materials Database"}, "values": {"magnetic_order": "antiferromagnetic", "kind_of_order_is_decided_in_this_method": true, "net_moment_μB_per_formula_unit": 0.0, "site_moments_μB": {"Ti1": [0.93, -0.93], "Ti2": [0.5, -0.5]}, "with_spin_orbit": {"sizes_of_spin_moments_μB": {"Ti": {"from": 0.5, "to": 0.93}}}, "without_it_on_the_same_k_points": {"sizes_of_spin_moments_μB": {"Ti": {"from": 0.5, "to": 0.93}}}, "list_of_orders": [{"order": "the ground state's order (spins opposed in half of the Ti2–Ti2 pairs at 2.87 Å, 3/4 of the Ti1–Ti2 pairs at 2.99 Å and half of the Ti1–Ti1 pairs at 4.05 Å)", "energy_meV_per_magnetic_atom": -10.9}, {"order": "spins opposed in none of the Ti2–Ti2 pairs at 2.87 Å, all of the Ti1–Ti2 pairs at 2.99 Å and none of the Ti1–Ti1 pairs at 4.05 Å (0.3 to 0.6 μB on Ti)", "energy_meV_per_magnetic_atom": 0}, {"order": "spins opposed in all of the Ti2–Ti2 pairs at 2.87 Å (0.4 μB on only 2/3 of the Ti)", "energy_meV_per_magnetic_atom": 1.9}]}, "ground_state": {"method": "r²SCAN", "program": "dft", "energy_above_hull_meV_per_atom": 27}, "notes_on_the_results": {"notes": ["By their coarse meshes of k-points, the list's energies can be several meV off.", "The crystal lies 27 meV per atom above another structure of this formula, one built by analogy in space group Pm-3n.", "Another structure of this formula, one from the Materials Project in space group Cmcm, lies 13 meV per atom below the crystal.", "Spins are opposed in half of the Ti2–Ti2 pairs at 2.87 Å and in 3/4 of the Ti1–Ti2 pairs at 3.00 Å. The spins form alternating (101) layers, 0.9 to 1.8 Å apart.", "This is the lowest state found from ten collinear starts. The list's distances and energies, per Ti, are from rougher runs with fewer k-points, on the structure relaxed from parallel spins. With the two compared states relaxed and with the full k-points, this state lies 12.7 meV per Ti below the state that parallel spins led to. Some spins of a parallel start turned over by themselves, so there is no relaxed parallel state to compare with. The list leaves out further states, from +4.2 up.", "In its magnetic order, a distortion strains the crystal by up to 0.5% and shifts atoms by up to 0.01 Å, which is averaged out in the structure that is given."]}}